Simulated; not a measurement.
{"formula": "CsCdAuS2", "space_group": "Cmme", "property": "relaxed structure and ground state", "method": {"name": "PBE", "program": "dft", "in_general": "The crystal is relaxed with density functional theory in a plane-wave PAW code, using PBE, a GGA functional, with spin. DFT starts from a learned potential's guess (PET-MAD or PET-OMat) where that lies near the starting structure, and from the starting structure too where the guess goes far. A few collinear magnetic orders are tried wherever a moment survives, and the relaxation keeps the starting symmetry unless such an order lowers it. All this is at 0 K, for perfectly ordered crystals, without zero-point energy, spin–orbit coupling, a Hubbard U or long-range dispersion forces."}, "structure": {"cell": {"a": 6.84, "b": 14.197, "c": 6.219}, "sites": [["Cs", "4g", 0, 0.25, 0.2669], ["Cd", "4a", 0.25, 0, 0], ["Au", "4d", 0, 0, 0.5], ["S", "8m", 0, 0.1045, 0.7896]], "relaxed_in": "PBE", "starting_structure": "a measured one from the Crystallography Open Database", "before_relaxation": {"space_group": "Cmme", "cell": {"a": 6.583, "b": 14.055, "c": 6.037}, "sites": [["Cs", "4g", 0, 0.25, 0.2719], ["Cd", "4a", 0.25, 0, 0], ["Au", "4d", 0, 0, 0.5], ["S", "8m", 0, 0.1087, 0.7881]]}}, "values": {"volume_Å3_per_atom": 30.19, "density_g_per_cm3": 5.57, "formation_energy_eV_per_atom": -0.746, "band_gap_eV": 2.06, "least_direct_gap_eV": 2.44, "magnetic_order": "none"}, "measured": ["Measured at an unlisted temperature: a = 6.583 Å, b = 14.055 Å and c = 6.037 Å (Chemistry - A European Journal, 1998; COD 1510375). The relaxed volume is 8.1% larger. In the measured cell, the relaxed fractional coordinates put every atom within 0.06 Å of its measured place."], "notes_on_the_results": {"notes": ["Relaxed CsCdAuS₂: space group Cmme, 10 atoms in the primitive cell, 30.19 Å³ per atom, 5.57 g/cm³", "Neighbours: Cs has 8 S (2 at 3.62, 2 at 3.85 and 4 at 4.01 Å) and 2 Au at 3.83 Å [CsS₈ cube]. Cd has 4 S at 2.61 Å [CdS₄ tetrahedron, angles 98 to 120°]. Au has 2 S at 2.33 Å (180° apart). S has 1 Au at 2.33 Å, 2 Cd at 2.61 Å and 4 Cs (1 at 3.62, 1 at 3.85 and 2 at 4.01 Å). The shortest Cd–Cd distance is 3.42 Å, Au–Au 3.42 Å and Cd–Au 3.55 Å.", "Formation energy: −0.746 eV per atom, from bcc Cs (space group Im-3m), hcp Cd (space group P6_3/mmc), fcc Au (space group Fm-3m) and orthorhombic S₈ (space group Fddd).", "Magnetism: no moments survive from a start with parallel spins.", "Band gap (PBE): 2.06 eV, indirect, from the zone-boundary point k = (0, 1, 0.5) to Γ. The least direct gap is 2.44 eV, at Γ. Here k is in the reciprocal axes of the conventional cell."]}, "run_times": {"this_calculation": ["PBE single point, 2 runs (10 atoms): 18 s (128 k-points) and 30 s (36 k-points, spin-polarised) on 4 vCPUs (Intel Xeon).", "PBE relaxation (10 atoms, 36 k-points, 6 steps): 9 s on 4 vCPUs (AMD EPYC).", "PBE single point with band energies, 3 runs (10 atoms, 36 k-points): from 7 s (bands at 18 k-points) to 17 s (bands at 10 k-points) on 4 vCPUs, summing to 40 s.", "Together these used 6.5 vCPU-minutes."]}}